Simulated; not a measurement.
{"formula": "Mg2V2O7", "space_group": "C2/m", "property": "band gap under pressure", "method": {"name": "r²SCAN, from cells of slightly less and more volume with the shape and atoms relaxed, at 0 K", "program": "dft", "known_error": "In our tests of r²SCAN on nine mostly stiff crystals without moments, the gap's dE/d ln V was on average 1.0 eV from the measured one and its dE/dP 7 meV per GPa, though a soft crystal's error per GPa can be many times that."}, "notes": ["The remaining notes are on the crystal's structure and ground state.", "In our tests on thirteen oxides of pentavalent V, the gap in r²SCAN was from 13% narrower than the measured one to 30% wider, and more often wider."], "caution": "Some of these results are doubtful; see the notes after them.", "structure": {"cell": {"a": 6.379, "b": 8.611, "c": 4.94, "beta": 102.49}, "sites": [["Mg", "4g", 0, 0.315, 0], ["V", "4i", 0.2449, 0, 0.3963], ["O", "2c", 0, 0, 0.5], ["O", "4i", 0.4184, 0, 0.7222], ["O", "8j", 0.2302, 0.165, 0.2063]], "relaxed_in": "r²SCAN", "starting_structure": "a calculated one from the Alexandria database"}, "values": {"gap_slope_with_pressure_meV_per_GPa": 3.1, "gap_slope_with_log_volume_eV": -0.34, "least_direct_gap_slope_with_log_volume_eV": null, "hydrostatic_bulk_modulus_GPa": 111}, "ground_state": {"method": "r²SCAN", "program": "dft", "energy_above_hull_meV_per_atom": 14, "band_gap_eV": 2.86, "magnetic_order": "none"}, "notes_on_the_results": {"notes": ["With 2% less and more volume (steps of 0.02 in ln V), and the shape and atoms relaxed, the pressure changes by +2.34 and −2.09 GPa, which is a bulk modulus of 111 GPa. Each 1% of volume changes a by 0.46%, b by 0.39% and c by 0.21%, and the angles too.", "The r²SCAN gap changes by +11 meV when squeezed and by −3 meV when stretched, so dE/d ln V is −0.34 eV and dE/dP is 3.1 meV per GPa. The two sides differ, so that slope is rough.", "The least direct gap changes by +15 meV when squeezed and by −7 meV when stretched. Those make no single slope. The squeezed side alone gives a dE/d ln V of −0.77 eV and the stretched side −0.36, and neither counts as a result.", "A slope of under 1 eV in the volume is within the method's error, so even its sign is unsure.", "The remaining notes are on the crystal's structure and ground state.", "The crystal lies 14 meV per atom above another structure of this formula, a measured one (COD 9009746) in space group P2_1/c."]}, "run_times": {"this_property": ["r²SCAN relaxation in a fixed cell, 9 runs (11 atoms, 288 k-points): from 8 s (2 steps) to 25 s (5 steps) on 16 vCPUs (AMD EPYC), summing to 2.2 min.", "r²SCAN single point with band energies, 3 runs (11 atoms, 80 k-points, bands at 69 k-points): 9 to 10 s each on 4 vCPUs (AMD EPYC), summing to 29 s.", "Together these used 37 vCPU-minutes."]}}